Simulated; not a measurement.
{"formula": "PtSiSb", "space_group": "P2_1/c", "property": "effective masses", "method": {"name": "r²SCAN without spin–orbit coupling or phonons, as the bare bands' conductivity masses, averaged over each edge's carriers at 300 K", "program": "The DFT code and BoltzTraP2 26.3.1"}, "notes": ["A carrier's mass is the harmonic mean over directions.", "The distance to the next band is the least at one k-point, among the states within 0.1 eV of the edge.", "Spin–orbit coupling on its heavy atoms can change the masses markedly.", "Coordinates of k are in the reciprocal axes of the conventional cell."], "caution": "Some of these results are doubtful; see the notes after them.", "values": {"electron_mass_mₑ": 0.37, "electron_masses_by_direction_mₑ": {"at 11° from [101]": 0.21, "at 11° from [10−1]": 0.57, "along b": 0.69}, "electron_density_of_states_mass_mₑ": 1.3, "effective_density_of_conduction_states_at_300_K_per_cm3": 3.5e+19, "conduction_bottom_at": "near k = (0.23, 0.48, 0.22)", "distance_to_the_next_conduction_band_eV": 0.0, "hole_mass_mₑ": 0.28, "hole_masses_by_direction_mₑ": {"along [10−1]": 0.15, "along b": 0.38, "along [101]": 0.93}, "hole_density_of_states_mass_mₑ": 0.66, "effective_density_of_valence_states_at_300_K_per_cm3": 1.4e+19, "valence_top_at": "near k = (0.43, 0, −0.31)", "distance_to_the_next_valence_band_eV": 0.98}, "structure": {"cell": {"a": 6.414, "b": 6.357, "c": 6.422, "beta": 115.39}, "sites": [["Pt", "4e", 0.212, 0.0159, 0.211], ["Si", "4e", 0.151, 0.1398, 0.8311], ["Sb", "4e", 0.3385, 0.6217, 0.1473]], "relaxed_in": "r²SCAN", "starting_structure": "a calculated one from the Alexandria database"}, "ground_state": {"method": "r²SCAN", "program": "dft", "energy_above_hull_meV_per_atom": 9, "magnetic_order": "none"}, "notes_on_the_results": {"notes": ["The gap of these bands, 0.18 eV, is well under HSE06's with spin–orbit coupling, 0.38, so a light band's mass is probably too light.", "The remaining notes are on the crystal's structure and ground state.", "The crystal lies 9 meV per atom above another structure of this formula, a measured one (COD 1536208) in space group Pbca.", "Without spin–orbit coupling, a narrow gap in r²SCAN of a compound of Sb, Te, Hg or Tl can be too wide as well as too narrow."], "on_the_method": {"known_error": "These bands' gap is far from HSE06's, which our tests don't cover, and a light band's mass can then be off by a factor of two or more."}}, "run_times": {"this_property": ["r²SCAN single point with band energies, 6 runs (12 atoms, 90 k-points): from 9 s (bands at 84 k-points) to 26 s (bands at 320 k-points) on 16 vCPUs (AMD EPYC), summing to 1.8 min.", "r²SCAN single point with band energies (12 atoms, 90 k-points, bands at 2 k-points): 17 s on 4 vCPUs (AMD EPYC).", "BoltzTraP2, band interpolation and Boltzmann transport (12 atoms, 4 bands, 631 irreducible k-points): 31 s on 4 vCPUs (AMD EPYC).", "Together these used 31 vCPU-minutes."]}}